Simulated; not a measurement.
{"formula": "Sr2MnRh2", "space_group": "Immm", "property": "plasma frequency and Fermi velocity", "method": {"name": "r²SCAN", "program": "The DFT code and BoltzTraP2 26.3.1", "known_error": "In our tests on 28 metals, its plasma frequencies missed the measured ones by 13% in the median and were mostly too high, most of all in the magnets Fe and FeSn, at 1.7 and 2.6 times the measured."}, "notes": ["BoltzTraP2 interpolated the bands from 2037 irreducible k-points. The sums over the Fermi surface are at 300 K, without spin–orbit coupling. The plasma frequency is Drude's, unscreened. All electrons are taken to have one mean free path λ, which isn't calculated. Correlations that make electrons heavier are left out.", "These are the figures of the magnetic order that is given, and can change much with that order.", "The remaining notes are on the crystal's structure and ground state.", "r²SCAN can give a metal moments that are too large, or that the real one lacks, and can choose the wrong order."], "values": {"plasma_frequency_eV": 3.18, "rms_fermi_velocity_1e5_m_per_s": 4.56, "resistivity_times_mean_free_path_1e-16_ohm_m2": 23.7, "lowest_plasma_frequency_eV": 2.65, "highest_plasma_frequency_eV": 3.49, "resistivity_times_mean_free_path_along_best_axis_1e-16_ohm_m2": 18.7, "resistivity_times_mean_free_path_along_worst_axis_1e-16_ohm_m2": 34.7}, "structure": {"cell": {"a": 4.163, "b": 5.882, "c": 9.441}, "sites": [["Sr", "4i", 0, 0, 0.3026], ["Mn", "2b", 0, 0.5, 0.5], ["Rh", "4g", 0, 0.2534, 0]], "relaxed_in": "r²SCAN", "starting_structure": "a calculated one from the Alexandria database"}, "ground_state": {"method": "r²SCAN", "program": "dft", "energy_above_hull_meV_per_atom": 12, "magnetic_order": "antiferromagnetic"}, "notes_on_the_results": {"notes": ["The plasma frequency is 3.49 eV along a, 3.35 along b and 2.65 along c, with a root mean square of 3.18. On their own k-mesh, these sums have 0.43 states per eV and atom at the Fermi level.", "The resistivity times λ is 18.7 × 10⁻¹⁶ Ω m² along a, 22.5 along b and 34.7 along c, with a harmonic mean of 23.7."]}, "run_times": {"this_property": ["r²SCAN single point with band energies, 11 runs (10 atoms, 384 k-points, spin-polarised): from 27 s (bands at 107 k-points) to 72 s (bands at 509 k-points) on 16 vCPUs (AMD EPYC), summing to 10 min.", "BoltzTraP2, band interpolation and Boltzmann transport, 4 runs (10 atoms, 12 bands): from 4 s (107 irreducible k-points) to 24 s (2,037 irreducible k-points) on 4 vCPUs (AMD EPYC), summing to 39 s.", "Together these used 2.8 vCPU-hours."]}}